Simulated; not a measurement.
{"formula": "Cu2Mg11O13", "space_group": "C2/m", "property": "Bader charges", "method": {"name": "r²SCAN, with Bader's analysis of the density", "program": "our DFT code", "known_error": "In our tests on over 100 crystals, our DFT code's and VASP's mean charges of an element differed by 0.01 e in the median, and by about 0.3 e at most, in perchlorates, where our DFT code's match a calculation with all the electrons."}, "notes": ["Sites are numbered by element in the order of the structure's list, and are given only where an element's atoms differ by 0.05 e or more.", "A Bader charge is not an oxidation state: in a salt it's usually smaller, and in an alloy it also counts how the atoms share the space.", "Our own script averages the atoms' charges, and gives any maximum of the density on a bond between two like atoms of a non-metal or metalloid to those atoms.", "The remaining notes are on the crystal's structure and ground state.", "r²SCAN can choose the wrong magnetic order, or give one to a crystal that really has none."], "caution": "The crystal's structure or ground state is in some doubt; see the notes after the results.", "values": {"mean_charges_e": {"Cu": 1.12, "Mg": 1.74, "O": -1.65}, "charges_of_unlike_sites_e": {"O1": -1.74, "O2": -1.74, "O3": -1.56, "O4": -1.56, "O5": -1.74, "O6": -1.52, "O7": -1.74}, "mean_basin_volumes_Å3": {"Cu": 9.0, "Mg": 4.5, "O": 13.6}}, "structure": {"cell": {"a": 38.923, "b": 4.165, "c": 3.002, "beta": 91.58}, "sites": [["Cu", "4i", 0.1537, 0, 0.1348], ["Mg", "2a", 0, 0, 0], ["Mg", "4i", 0.0764, 0, 0.0252], ["Mg", "4i", 0.231, 0, 0.2443], ["Mg", "4i", 0.3076, 0, 0.3008], ["Mg", "4i", 0.385, 0, 0.4298], ["Mg", "4i", 0.4617, 0, 0.4871], ["O", "2b", 0, 0.5, 0], ["O", "4i", 0.0382, 0, 0.5135], ["O", "4i", 0.1137, 0, 0.5236], ["O", "4i", 0.1937, 0, 0.7457], ["O", "4i", 0.2692, 0, 0.7585], ["O", "4i", 0.3463, 0, 0.8651], ["O", "4i", 0.4234, 0, 0.9716]], "relaxed_in": "r²SCAN", "starting_structure": "a calculated one from the Materials Project"}, "ground_state": {"method": "r²SCAN", "program": "our DFT code", "energy_above_hull_meV_per_atom": 29, "magnetic_order": "antiferromagnetic"}, "notes_on_the_results": {"notes": ["The remaining notes are on the crystal's structure and ground state.", "The crystal's relaxation began in space group Immm with 26 atoms in the primitive cell, and didn't keep that symmetry.", "Against the structure on which the magnetic orders were first compared, the lowest one's relaxation strains the crystal by up to 3.4% and shifts atoms by up to 0.27 Å.", "Without a U, the gap in r²SCAN of a compound with moments on an open d shell can be several times too narrow."]}, "run_times": {"this_property": ["Our DFT code, r²SCAN single point with Bader charges (104 atoms, 40 k-points, spin-polarised): 3.1 min on 16 vCPUs (AMD EPYC)."]}}